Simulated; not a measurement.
{"formula": "CdVO3Cl", "space_group": "Pnma", "property": "spin–orbit splittings at the band edges", "method": {"name": "r²SCAN with spin–orbit coupling", "program": "dft", "known_error": "In our tests on 11 semiconductors with no atom heavier than tellurium, r²SCAN's split-off energies were typically 5% under the measured ones (in Carrier and Wei, arXiv:cond-mat/0403409), while its gaps are usually too narrow, and its spin splittings have had only one test against measurement (Sakano et al., arXiv:1205.3005)."}, "notes": ["The bands, and so the gap, were made self-consistent with spin–orbit coupling, with no atom moved.", "The crystal has an inversion, which with time reversal keeps every level twofold, so no band's spins are split.", "Coordinates of k are in the reciprocal axes of the conventional cell.", "The remaining notes are on the crystal's structure and ground state.", "In our tests on thirteen oxides of pentavalent V, the gap in r²SCAN was from 13% narrower than the measured one to 30% wider, and more often wider."], "structure": {"cell": {"a": 15.822, "b": 3.643, "c": 6.864}, "sites": [["Cd", "4c", 0.1676, 0.25, 0.0769], ["V", "4c", 0.4962, 0.25, 0.8181], ["O", "4c", 0.0088, 0.25, 0.3953], ["O", "4c", 0.0786, 0.25, 0.822], ["O", "4c", 0.4074, 0.25, 0.6819], ["Cl", "4c", 0.2307, 0.25, 0.4401]], "relaxed_in": "r²SCAN", "starting_structure": "a calculated one from the Materials Project"}, "values": {"r²SCAN_gap_without_the_coupling_eV": 2.95, "r²SCAN_gap_with_the_coupling_eV": 2.95, "valence_top_at": "near k = (0, 0.29, 0.33)", "conduction_bottom_at": "near k = (0, 0.44, 0)", "valence_spin_splitting_meV": 0, "valence_spin_splitting_coefficient_α_eV_Å": 0, "conduction_spin_splitting_meV": 0, "conduction_spin_splitting_coefficient_α_eV_Å": 0}, "ground_state": {"method": "r²SCAN", "program": "dft", "energy_above_hull_meV_per_atom": 4, "magnetic_order": "none"}, "notes_on_the_results": {"notes": ["Without the coupling, neither edge is a threefold level that lies clear of the other bands, so no split-off energy is given."]}, "run_times": {"this_property": ["r²SCAN+SOC single point with band energies (24 atoms, 30 k-points, with a search for the band edges over many further k-points): 30 s on 16 vCPUs (AMD EPYC)."]}}